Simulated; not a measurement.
{"step": "SiH2I2* → SiH2I* + I*", "covered_by": "(EtCp)*, 3 in the cell, or 1.9 a nm²", "abbreviations": {"EtCp": "ethylcyclopentadienyl, C7H9"}, "face": "CoSi(100)", "about": "Part of a network of reactions for the thermal atomic layer deposition of CoSi on itself. The slab was cut from the crystal at rev-vdW-DF2's lattice (a = 4.419 Å), and is 7.5 Å thick, with its lowest 50% of atoms held and Co and Si outermost. In rev-vdW-DF2 it had the lowest surface energy, by only 1 to 3%, of 29 endings of 6 low-index faces that aren't polar, each in its smallest cell, at chemical potentials midway between those of the film's equilibria with its two neighbouring solids. In rev-vdW-DF2's tests of this slab with Cl, CO and an adatom, a finer k-mesh than the energies' moved an energy of adsorption by up to 0.008 eV (0.5%), a wider cell (where the site was the same) by 0.005 eV (0.3%), and more held layers by 0.01 eV (0.7%), where the percentages are of those energies' mean size. The clean slab has no moment in rev-vdW-DF2, but r²SCAN+rVV10 has a magnetic state that is 20 meV an atom lower, which isn't used.", "method": "Plane-wave PAW DFT in our DFT code. rev-vdW-DF2 made the structures and vibrations, from starts that learned potentials proposed, and r²SCAN+rVV10, optB88-vdW and RPBE are single points on those structures. optB88-vdW is close kin to rev-vdW-DF2, so their agreement shows little. RPBE has no dispersion, so it binds large fragments too weakly, to the slab and to each other. A star marks what is adsorbed. Energies are electronic, with no zero-point energy unless they say so. PET-MAD ran with D3 dispersion. The slab is Co64Si64, with its lowest 64 atoms held, in a cell of 1.56 nm² by 25 Å, with a dipole correction. Its k-mesh is 2×2 shifted for structures and 2×2 shifted for energies, which are extrapolated from a Gaussian smearing of 0.2 eV. Each energy had a search for lower electronic states. rev-vdW-DF2's also tested for a magnet, and the other methods have spin only where it found one. In a bond or a structure the slab's atoms are marked (s) and the layer's (l), and z is from the slab's highest atom under the layer alone. Atoms count as bonded within 1.22 times the sum of their covalent radii plus 0.1 Å, and hollows of different stacking aren't told apart. Wavenumbers are with the slab held still, so by the reduced mass the stretch of a bond to one of its atoms is too low, by up to about half where that atom is much the lighter. The layer is held still too, so the stretch of a heavy atom's bond to one of its light atoms can be several times too low. The layer's copies are spectators, and whatever the equation names is added to them. Every structure has that same count, which stay whole on the slab but are arranged anew, and its energy is taken against the layer alone, as its own search arranged it, which needn't be the lowest way. What is added can squeeze the spectators into the rest of a small cell, which can cost more than on a wide face at this coverage. Only a metal atom that is added, bare or in a complex, may bond to spectators, and not if one of its ligands is their like. Any other bond to one counts as another species, and so as another step. Whether such a layer would form, or last at a process's temperature, isn't tested here. Each reactant and product is at its lowest found, in a cell of its own with the whole layer. But SiH2I2* was sought by landing the free molecule, so a lower form may lie behind a barrier. A path may pass through such a form, and the values still count from the given one.", "the_layer_alone_in_rev-vdW-DF2": {"copies_by_their_bonds": {"C to 1 Co (×2); C to 1 Si": 3}}, "search": "The learned potential PET-MAD began 18 scans and 40 guesses with the bonds half made, tried tops in 64 further arrangements of the spectators, and refined the lowest. DFT tried 3 of its lowest paths, and a lower one may exist. Moves between sites, of the spectators too, are taken to be faster than the step.", "known_errors": ["Against 15 barriers of small molecules on Ru, Rh, Ir and NiAl, derived from measurements (three are those of functionals that match molecular beams, one of them RPBE), the mean absolute error was 0.41 eV (46% of the mean size) in rev-vdW-DF2, 0.50 (55%) in r²SCAN+rVV10, 0.35 (39%) in optB88-vdW and 0.16 (18%) in RPBE. On average rev-vdW-DF2 put the 7 from the gas 0.56 eV (77%) too low, the 5 splittings on the surface 0.29 eV (31%) too low and the 3 recombinations 0.28 eV (22%) too high. In rev-vdW-DF2, 29 differences between them of over 0.2 eV (0.87 on average) were 58% off, and 86% had the right sign. So rev-vdW-DF2 missed our pass mark (0.2 eV and 25%, with differences under 50% off and 85% right in sign). RPBE met it. Trends between faces are barely tested. No measured case had a halogen, a precursor or a large ligand, or was on Mo or a silicide.", "That check is of clean faces. Among spectators only two values were checked, water's binding among O on Ru and CO's barrier to burning among O on Rh (with 0.44 of a layer, against the measured 0.5), and the mean absolute error was 0.18 eV (20% of the mean size) in rev-vdW-DF2, 0.33 (37%) in r²SCAN+rVV10, 0.18 (21%) in optB88-vdW and 0.27 (30%) in RPBE. These are too few for a pass.", "A lower arrangement may exist. A fragment that is no step's reactant has seldom had such a start.", "Of 161 random states and tops on covered faces, a search twice as long from another seed found one lower by over 0.1 eV for 29 (18%), by 1.12 eV at most, and only a higher one for 25. It found one for 1 of the 2 that had none.", "In 14 random cases with no spin in the narrower cells, VASP's r²SCAN+rVV10 gave the saddles' heights over their two ends within 0.008 eV of this program's on average (1.0% of their mean size), and 0.04 eV at worst."], "outcome": "The top is a saddle that was converged on DFT's forces, with a negative curvature along its mode. DFT relaxations from its two sides gave the structures before and after it. Those could stop at 0.05 eV/Å, so either may be a shelf and no true minimum.", "top_above_the_reactants_eV": {"covered": {"rev-vdW-DF2": 0.73, "r²SCAN+rVV10": 0.81, "optB88-vdW": 0.69, "RPBE": 0.79, "range": "0.12 eV, 16% of their mean size (0.12 eV without RPBE)"}, "clean": {"rev-vdW-DF2": 0.1, "r²SCAN+rVV10": 0.14, "optB88-vdW": 0.09, "RPBE": 0.12}}, "top_above_the_free_molecule_eV": {"covered": {"rev-vdW-DF2": -1.62, "r²SCAN+rVV10": -1.74, "optB88-vdW": -1.67, "RPBE": -0.14, "range": "1.60 eV, 124% of their mean size (0.12 eV without RPBE)", "signs": "agree"}, "clean": {"rev-vdW-DF2": -2.4, "r²SCAN+rVV10": -2.6, "optB88-vdW": -2.3, "RPBE": -1.1}}, "top_above_the_products_eV": {"covered": {"rev-vdW-DF2": 1.53, "r²SCAN+rVV10": 1.73, "optB88-vdW": 1.4, "RPBE": 1.37, "range": "0.36 eV, 24% of their mean size (0.33 eV without RPBE)"}, "clean": {"rev-vdW-DF2": 0.57, "r²SCAN+rVV10": 0.72, "optB88-vdW": 0.49, "RPBE": 0.61}}, "reaction_energy_eV": {"covered": {"rev-vdW-DF2": -0.8, "r²SCAN+rVV10": -0.92, "optB88-vdW": -0.71, "RPBE": -0.58, "range": "0.34 eV, 45% of their mean size (0.21 eV without RPBE)", "signs": "agree"}, "clean": {"rev-vdW-DF2": -0.47, "r²SCAN+rVV10": -0.58, "optB88-vdW": -0.39, "RPBE": -0.49}}, "rise_of_the_top_from_the_clean_face_eV": {"rev-vdW-DF2": 0.78, "r²SCAN+rVV10": 0.86, "optB88-vdW": 0.62, "RPBE": 0.96, "range": "0.34 eV, 42% of their mean size (0.24 eV without RPBE)", "signs": "agree"}, "entrance": "PET-MAD pressed the molecule through the layer onto the slab and lifted it off in several ways, and DFT relaxed only the highest point of the lowest one or two, with the height of its centre held and springs that keep its bonds from stretching far, which can raise it. A point whose layer then moved by over 0.8 Å is passed over, so the easiest way in may be lower. It lay 6.0 Å from the slab, and at -0.30 eV against the free molecule in rev-vdW-DF2. So no clear barrier over the gas was seen, but the potential may hide one further in. The layer moved by up to 0.4 Å in that relaxation, so a point further in may lie higher.", "rates": {"about": "By transition-state theory, at kT/h over the highest in free energy of the top and the two sides, with no tunnelling, diffusion or count of equivalent paths. Where two fragments meet, a constant is per site, and is to be multiplied by both coverages. The adsorbate's atoms vibrate harmonically on a rigid slab, with imaginary modes and those under 50 cm⁻¹ raised to that, which understates the entropy of what is loosely bound. They leave out the layer's own vibrations and the entropy of its arrangements.", "°C": [200, 300, 400], "forward": {"rev-vdW-DF2_zero_point_change_to_the_top_eV": -0.02, "rev-vdW-DF2_prefactor_over_the_top_at_300_°C_per_s": "4.9e+12", "log10_rate_constant_per_s": {"rev-vdW-DF2": [5.0, 6.4, 7.4], "r²SCAN+rVV10": [4.2, 5.7, 6.8], "optB88-vdW": [5.5, 6.8, 7.7], "RPBE": [4.4, 5.9, 6.9], "range": [1.3, 1.1, 0.9], "range_without_RPBE": [1.3, 1.1, 0.9]}}, "backward": {"rev-vdW-DF2_zero_point_change_to_the_top_eV": -0.01, "rev-vdW-DF2_prefactor_over_the_top_at_300_°C_per_s": "3.0e+12", "log10_rate_constant_per_s": {"rev-vdW-DF2": [-3.8, -0.9, 1.1], "r²SCAN+rVV10": [-5.9, -2.7, -0.4], "optB88-vdW": [-2.3, 0.2, 2.1], "RPBE": [-2.1, 0.5, 2.3], "range": [3.8, 3.2, 2.7], "range_without_RPBE": [3.6, 2.9, 2.5]}}, "from_the_gas": {"about": "Of an ideal gas that is trapped at every collision, and then either leaves or takes this step, on 15 sites a nm². It assumes a free way to where the path begins, which may be a ready hole in the layer, so the real chance may be orders of magnitude lower.", "collisions_per_site_and_s_at_10_Pa": [4800.0, 4400.0, 4000.0], "log10_chance_per_collision_if_the_way_in_is_free": {"rev-vdW-DF2": [0.0, 0.0, 0.0], "r²SCAN+rVV10": [0.0, 0.0, 0.0], "optB88-vdW": [0.0, 0.0, 0.0], "RPBE": [-3.9, -4.0, -4.0], "range": [3.9, 4.0, 4.0], "range_without_RPBE": [0.0, 0.0, 0.0]}}}, "in_rev-vdW-DF2": {"apart": {"SiH2I2*": "I to 1 Co; Si to 1 Co; H to 1 Co", "I*": "I to 1 Co", "SiH2I*": "Si to 2 Co and 2 Si; H to 1 Co; I to 1 Co"}, "along_the_path": {"before": {"eV_against_the_top_on_the_structures_mesh": -0.54, "parting_I1–Si2_Å": 2.71, "bonded": "I to 1 Co; Si to 1 Co; H to 1 Co"}, "top": {"eV_against_the_top_on_the_structures_mesh": 0.0, "parting_I1–Si2_Å": 3.86, "bonded": "I to 1 Co; Si to 1 Co and 1 Si; H to 1 Co"}, "after": {"eV_against_the_top_on_the_structures_mesh": -0.07, "parting_I1–Si2_Å": 4.43, "bonded": "I to 1 Co and 1 Si; Si to 1 Co and 1 Si; H to 1 Co"}}, "at_the_top": {"bonds_to_the_slab_Å": {"I1–Co(s)": [2.54], "Si2–Co(s)": [2.2], "Si2–Si(s)": [2.64], "H3–Co(s)": [1.58]}, "own_bonds_Å": {"Si2–H3": 1.69, "Si2–H4": 1.5, "Si2–I5": 2.52}, "bader_charge_e": -0.44, "bader_charges_e": {"I1": -0.35, "Si2": 1.44, "H3": -0.43, "H4": -0.64, "I5": -0.47}, "work_function_eV": {"the_layer_alone": 4.06, "with_it": 4.53}, "wavenumbers_cm-1": "28i 28 47 62 66 120 144 195 351 394 570 760 1090 1631 2104", "to_the_nearest_spectators_Å": ["H4–H(l) 2.01", "I1–H(l) 2.71", "I1–H(l) 3.03"], "structure_Å": "I1 0.00 0.00 2.34; Si2 3.45 1.70 2.02; H3 3.66 3.20 1.27; H4 4.80 1.46 2.63; I5 2.33 2.58 4.11; Co(s) -0.01 -0.70 -0.11; Si(s) 4.08 0.24 -0.09; Co(s) 3.14 2.46 -0.02; H(l) 6.43 2.60 2.35; H(l) 0.76 -2.58 2.67; H(l) -2.83 -0.96 2.80"}}, "notes": ["Some of the clean face's values are from a cell of another width."], "doubts": ["Some of these results are doubtful; see the notes after them."], "notes_on_the_results": {"doubts": ["On PET-MAD 9 of 56 starts of SiH2I2* broke up, so it may split where it reaches the slab, as most of those starts put it in a ready hole in the layer. Its state is only the lowest that stayed whole.", "In rev-vdW-DF2 1 of 4 starts of SiH2I2* on the clean face didn't stay as they were. The lowest of those became SiHI2* + H*, 0.06 eV below the given state, which may be short-lived.", "On PET-MAD 35 of 112 starts of SiH2I2* on the clean face broke up, so it may split as it lands. Its state is only the lowest that stayed whole.", "In rev-vdW-DF2 the minimum just after the top is shallow, and lies about 1.46 eV above the products' own states. The way on from there wasn't followed, so the barrier may be too low."]}, "run_times": ["a search for a fragment's layers with the learned potential PET-MAD (288 atoms): 15,707 s on 16 vCPUs (AMD EPYC).", "anneals by molecular dynamics, and relaxations with a learned potential, and not DFT (176 atoms): 137 s on one shared H100.", "relaxations with a learned potential, and not DFT (176 atoms): 2 s on one shared H100.", "rev-vdW-DF2 relaxation of a slab in our DFT code, 4 runs (176 atoms): 297 to 622 s each on 16 vCPUs (AMD EPYC).", "rev-vdW-DF2 single point on a slab in our DFT code, with a search for lower electronic states, 4 runs (176 to 181 atoms): 99 to 3,667 s each on 16 vCPUs (AMD EPYC, Intel Xeon).", "a search for a fragment's poses with the learned potential PET-MAD (133 atoms): 1,487 s on 16 vCPUs (AMD EPYC).", "a search for a step's saddles with the learned potential PET-MAD, 2 runs (133 to 181 atoms): 746 to 3,102 s each on 16 vCPUs (AMD EPYC, Intel Xeon).", "a search for a fragment's poses among spectators with the learned potential PET-MAD (181 atoms): 1,925 s on 16 vCPUs (AMD EPYC).", "rev-vdW-DF2 search for a saddle and its ends in our DFT code, with the learned potential PET-MAD choosing the steps (181 atoms): 1,367 s on 16 vCPUs (AMD EPYC).", "r²SCAN+rVV10 single point on a slab in our DFT code, with a search for lower electronic states, 2 runs (176 to 181 atoms): 273 to 274 s each on 16 vCPUs (AMD EPYC).", "optB88-vdW single point on a slab in our DFT code, with a search for lower electronic states, 2 runs (176 to 181 atoms): 70 to 111 s each on 16 vCPUs (AMD EPYC, Intel Xeon).", "RPBE single point on a slab in our DFT code, with a search for lower electronic states, 2 runs (176 to 181 atoms): 50 to 51 s each on 16 vCPUs (AMD EPYC).", "rev-vdW-DF2 force constants of an adsorbate by finite differences in our DFT code (181 atoms): 2,050 s on 16 vCPUs (Intel Xeon)."]}